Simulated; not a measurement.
{"property": "how strain changes a hop's barrier", "host": "zinc-blende GaAs", "formula": "GaAs", "defect": "an interstitial Ni", "symbol": "Ni_i", "method": "Plane-wave PAW DFT, in a supercell of 256 sites with one k-point away from Γ, Gaussian smearing of 0.01 eV and no symmetry, at 0 K and without vibrations, dispersion or spin–orbit coupling. The starts are the lowest form and the highest saddle of the lowest path for long-range travel that a search with elastic bands had found in r²SCAN, without strain and with an older build. r²SCAN relaxed the atoms to 0.005 eV/Å without strain, and to 0.01 at each strain of the series. The saddle, to twice those forces, came from a minimum-mode search that tested its curvature and order once but not its ends, and was mostly followed by relaxations across that mode and our own Newton steps along it. HSE06 and PBEsol each moved the atoms again, without strain. Each method has its own lattice and elastic constants, and its cutoff's middle is 570 eV in r²SCAN, 390 eV in HSE06 and 390 eV in PBEsol. Each relaxed cell was searched for lower electronic states. A strained one starts from the unstrained structure and magnetic order, so another form may come lower under strain. Dipoles come from the stress less the perfect supercell's, averaged over the defect's own symmetry.", "known_error": "This kind missed its check against measurements. The main methods missed five measured migration volumes, all small, by 93% of their mean size on average. Only one was in a host with a gap, germanium, where r²SCAN has the right sign but over twice the size. No saddle's anisotropy was checked. A migration volume can depend on the supercell's size, mostly in oxides and Ge. In r²SCAN a larger supercell changed 13 of 77 migration volumes by over 10% and 0.5 Å³, with a median of 19% among those. Ten of them were among the 32 in oxides, and two among the five in Ge.", "definitions": "Strain and stress are positive in tension. The conventional cell's a lies along x and its b in the plane of x and y, and tensors are listed as xx, yy, zz, yz, xz and xy. The elastic dipole is minus the formation energy's slope in the strain, with the atoms' chemical potentials fixed. The relaxation volume is that energy's slope in the pressure, where 1 Å³ is 6.24 meV/GPa. It's the crystal's change of volume at a fixed number of sites. An atom's listed neighbours are only its nearest, and may leave out bonds that are over about a tenth longer. The barrier is the saddle's energy over the lowest form's, which needn't lie beside it, and leaves out the defect's formation. The migration dipole is the saddle's less the mean over the lowest form's orientations, and a positive migration volume means that pressure raises the barrier. Under biaxial strain the crystal is a film on the named plane with a free face, and under uniaxial stress a bar along the named direction with free sides, both by linear elasticity. Slopes are for the printed orientation under each equivalent plane or direction. The series takes at each sign the one that lowers the energy most, as if the defect could turn, and does so for the form and the saddle separately, so it gives the easiest copy of this hop, which needn't be enough for long-range travel. The barrier's slopes hold only while a strain splits the lowest form's orientations by less than kT.", "notes": ["This charge needn't be the stable one at a given Fermi level."], "host_crystal": {"space_group": "F-43m", "a_b_c_Å": {"r²SCAN": [5.668, 5.668, 5.668], "HSE06": [5.684, 5.684, 5.684], "PBEsol": [5.659, 5.659, 5.659]}, "volume_per_atom_Å3": {"r²SCAN": 22.76, "HSE06": 22.95, "PBEsol": 22.66}, "bulk_modulus_GPa": {"r²SCAN": 72, "HSE06": 72, "PBEsol": 69}, "elastic_constants_in_r²SCAN_GPa": {"C11": 117, "C12": 50, "C44": 60}, "band_gap_eV": {"r²SCAN": 0.96, "HSE06": 1.28, "PBEsol": 0.43}, "gap_under_pressure_meV_per_GPa": {"r²SCAN": 110.7, "HSE06": 117.0, "PBEsol": 107.0}}, "lowest_form": {"charge": 0, "net_spin_μB": 0, "structure_in_r²SCAN": {"point_group_within_0.04_Å": "3m", "in_words": "One Ni lies between the sites, with 3 As at 2.39 Å and 3 Ga at 2.42 Å.", "nearest_atoms_Å": ["Ni 0.00 0.00 0.00", "As -0.78 -0.78 2.12", "As 2.12 -0.78 -0.78", "As -0.78 2.12 -0.78", "Ga 0.63 0.64 -2.25", "Ga -2.25 0.64 0.63", "Ga 0.63 -2.25 0.63"]}, "Bader_charges_and_volumes_in_r²SCAN": "Ni -0.03 e and 14.5 Å³; the perfect host's As -0.77 e and 28.9 Å³; the perfect host's Ga +0.77 e and 16.7 Å³", "elastic_dipole_eV": {"r²SCAN": [3.3, 3.3, 3.3, 1.0, 1.0, 1.0], "HSE06": [3.0, 3.0, 3.0, 0.8, 0.8, 0.8], "PBEsol": [3.1, 3.1, 3.1, 0.9, 0.9, 0.9]}, "relaxation_volume_Å3": {"r²SCAN": 7.4, "HSE06": 6.8, "PBEsol": 7.1}}, "saddle": {"charge": 0, "net_spin_μB": 0, "structure_in_r²SCAN": {"point_group_within_0.04_Å": "m", "in_words": "One Ni lies between the sites, with 1 Ga at 2.29 Å, 1 As at 2.43 Å, 1 Ga at 2.45 Å, 2 Ga at 2.68 Å and 2 As at 2.71 Å.", "nearest_atoms_Å": ["Ni 0.00 0.00 0.00", "Ga 1.11 -1.42 1.42", "As 2.42 0.12 -0.12", "Ga 1.00 1.58 -1.58", "Ga -1.83 -1.23 -1.53", "Ga -1.83 1.53 1.23", "As -0.40 0.12 2.68", "As -0.40 -2.68 -0.12"]}, "Bader_charges_and_volumes_in_r²SCAN": "Ni +0.05 e and 13.8 Å³", "elastic_dipole_eV": {"r²SCAN": [2.9, 2.2, 2.2, -1.0, 0.8, -0.8], "HSE06": [2.6, 1.9, 1.9, -0.8, 0.0, 0.0], "PBEsol": [2.1, 2.0, 2.0, -1.2, 1.2, -1.2]}, "relaxation_volume_Å3": {"r²SCAN": 5.4, "HSE06": 4.8, "PBEsol": 4.7}}, "hop": {"largest_moves_between_its_ends": "Ni by (0.0, -1.6, -1.6) Å", "barrier_eV": {"r²SCAN": 0.47, "HSE06": 0.44, "PBEsol": 0.37}, "migration_dipole_eV": {"r²SCAN": [-0.4, -1.1, -1.1, -1.0, 0.8, -0.8], "HSE06": [-0.4, -1.2, -1.2, -0.8, 0.0, 0.0], "PBEsol": [-1.0, -1.1, -1.1, -1.2, 1.2, -1.2]}, "migration_volume_Å3": {"r²SCAN": -2.0, "HSE06": -2.0, "PBEsol": -2.4}, "slopes_of_the_barrier": {"meV_per_%_of_biaxial_strain": {"(0 0 1), (0 1 0)": {"r²SCAN": 6, "HSE06": 6, "PBEsol": 11}, "(1 0 0)": {"r²SCAN": 19, "HSE06": 20, "PBEsol": 13}}, "meV_per_%_of_strain_under_uniaxial_stress": {"[1 1 0], [1 0 -1]": {"r²SCAN": 11, "HSE06": 3, "PBEsol": 18}, "[1 -1 0], [1 0 1]": {"r²SCAN": -5, "HSE06": 3, "PBEsol": -7}, "[0 1 1]": {"r²SCAN": 19, "HSE06": 18, "PBEsol": 19}, "[0 1 -1]": {"r²SCAN": -1, "HSE06": 1, "PBEsol": -6}}}, "classical_rates_with_an_assumed_prefactor_of_1e13_per_s": {"at_400_°C": {"log10_of_hops_per_s": {"r²SCAN": 9.5, "HSE06": 9.7, "PBEsol": 10.2}, "factor_at_1_GPa_of_pressure": {"r²SCAN": 1.2, "HSE06": 1.2, "PBEsol": 1.3}, "range_of_the_methods_in_decades": 0.7}}}, "agreement_of_the_methods": "Each of the defect's volumes and slopes has 3 methods. Of the 7 that aren't close to zero, they agree on every sign, and their range is a median 17% of the largest size.", "series_in_r²SCAN": {"hydrostatic_pressure": {"volume_change_%": [-1.5, 0.0, 1.5], "pressure_GPa": [1.13, 0.0, -1.05], "lowest_form": {"change_in_formation_energy_meV": [52, 0, -49], "mean_distance_from_Ni_to_its_3_nearest_As_Å": [2.382, 2.391, 2.4]}, "saddle": {"change_in_formation_energy_meV": [37, 0, -36], "mean_distance_from_Ni_to_its_2_nearest_Ga_Å": [2.369, 2.37, 2.368]}, "barrier_eV": [0.451, 0.465, 0.478]}, "biaxial_strain_on_(0 0 1)_unless_another_is_named": {"strain_%": [-2.0, -1.0, 0.0, 1.0, 2.0], "stress_GPa": [-2.68, -1.29, 0.0, 1.2, 2.31], "volume_change_per_unit_strain": 1.15, "lowest_form": {"change_in_formation_energy_meV": [78, 39, 0, -38, -75], "mean_distance_from_Ni_to_its_3_nearest_As_Å": [2.378, 2.384, 2.391, 2.398, 2.405]}, "saddle": {"plane": ["(1 0 0)", "(1 0 0)", null, "(0 0 1)", "(0 0 1)"], "change_in_formation_energy_meV": [21, 14, 0, -40, -98], "mean_distance_from_Ni_to_its_2_nearest_Ga_Å": [2.342, 2.347, 2.37, 2.351, 2.349]}, "barrier_eV": [0.409, 0.441, 0.465, 0.463, 0.443]}, "uniaxial_stress_along_[1 1 0]_unless_another_is_named": {"strain_%": [-1.0, 0.0, 1.0], "stress_GPa": [-1.26, 0.0, 1.19], "volume_change_per_unit_strain": 0.56, "lowest_form": {"direction": ["[1 -1 0]", null, "[1 1 0]"], "change_in_formation_energy_meV": [9, 0, -30], "mean_distance_from_Ni_to_its_3_nearest_As_Å": [2.385, 2.391, 2.392]}, "saddle": {"direction": ["[0 1 1]", null, "[1 -1 0]"], "change_in_formation_energy_meV": [-3, 0, -28], "mean_distance_from_Ni_to_its_2_nearest_Ga_Å": [2.373, 2.37, 2.378]}, "barrier_eV": [0.454, 0.465, 0.468]}}, "run_times": ["r²SCAN relaxation and search for lower states of the perfect supercell, in the DFT code (256 atoms): 332 s on 32 vCPUs (AMD EPYC).", "r²SCAN relaxation and search for lower states, in the DFT code (257 atoms): 1,114 s on 32 vCPUs (AMD EPYC 9755).", "r²SCAN relaxations and searches for lower states under strain of the perfect supercell, in the DFT code, 6 runs (256 atoms): 586 to 1,161 s each on 32 vCPUs (AMD EPYC).", "r²SCAN relaxations and searches for lower states under strain, in the DFT code (257 atoms): 7,931 s on 32 vCPUs (AMD EPYC 9755).", "r²SCAN saddle search and search for lower states, in the DFT code (257 atoms): 3,964 s on 32 vCPUs (AMD EPYC 9755).", "r²SCAN saddle searches and searches for lower states under strain, in the DFT code (257 atoms): 9,069 s on 32 vCPUs (AMD EPYC 9755).", "HSE06 relaxation and search for lower states of the perfect supercell, in the DFT code (256 atoms): 90 s on one H200.", "HSE06 relaxation and search for lower states, in the DFT code (257 atoms): 131 s on one H100.", "HSE06 saddle search and search for lower states, in the DFT code (257 atoms): 158 s on one H100.", "PBEsol relaxation and search for lower states of the perfect supercell, in the DFT code (256 atoms): 171 s on 32 vCPUs (AMD EPYC).", "PBEsol relaxation and search for lower states, in the DFT code (257 atoms): 431 s on 32 vCPUs (AMD EPYC 9755).", "PBEsol saddle search and search for lower states, in the DFT code (257 atoms): 544 s on 32 vCPUs (AMD EPYC 9755)."]}